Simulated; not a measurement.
{"material": "Ag(001) on PdSi(111) (MnP structure)", "family": "metal films on silicides and a germanide", "design": {"metal": "Ag(001)", "substrate": "PdSi(111)"}, "interface": "Ag(001) on PdSi(111) (MnP structure)", "metal_structure": "fcc", "model": "A clean film on a clean face, at 0 K. It is strained to a common cell with at least six of its atoms to a layer, and never to a smaller one or a multiple of that, even where the two lattices match, so it usually meets the face at many different sites. The work of adhesion is the work to part them, or twice the metal's surface energy if that is less. The contact angle follows from it by the Young–Dupré equation.", "method": "r²SCAN+rVV10 with PAW at 450 eV, in the DFT code. The learned potential PET-MAD searched for the face's reconstruction and the film's placing, and DFT relaxed the lowest that it found, with the ceramic's lower half held and the film's outer layers rigid. There is no dipole correction. Each material's crystal and surface energy, and an insulator's band edges, were calculated once beforehand, and aren't among this design's timed runs.", "check_against_measurements": {"summary": "No measurement of wetting was found for these crystals, so the values are unchecked. On insulating oxides and halides, the same method's changes were 0.73 J/m² off, against 0.84 for predicting none.", "properties": {}}, "work_of_adhesion_J_per_m2": 2.06, "work_to_part_J_per_m2": 2.06, "work_to_part_before_sides_relax_J_per_m2": 2.32, "work_to_part_by_PET_MAD_J_per_m2": 1.58, "given_back_as_sides_relax_J_per_m2": {"film": 0.19, "ceramic": 0.07}, "contact_angle_degrees": 54, "metal_surface_energy_J_per_m2": 1.29, "ceramic_surface_energy_mean_of_both_faces_J_per_m2": 1.53, "first_layer_above_highest_ceramic_atom_angstrom": 1.73, "first_layer_to_nearest_ceramic_atom": {"Ag–Pd": {"least_angstrom": 2.57, "mean_angstrom": 2.86, "film_atoms": 11, "film_atoms_near_the_least": 5, "near_means_within_angstrom": 0.35}, "Ag–Si": {"least_angstrom": 2.49, "mean_angstrom": 2.78, "film_atoms": 11, "film_atoms_near_the_least": 8, "near_means_within_angstrom": 0.35}}, "in_the_top_angstrom_of_a_cell_of_the_bare_face": "3 Pd and 3 Si", "area_angstrom2": 88.9, "film_principal_strains": [0.018, -0.0444], "angle_as_laid_between_film_shortest_in_plane_bond_and_face_shortest_repeat_degrees": 25.0, "k_mesh": [4, 2, 1], "crystals": ["PdSi is indexed in Pnma, with a = 5.577 Å, b = 3.423 Å, c = 6.132 Å, as DFT relaxed it. It started from the Crystallography Open Database's entry 1527349, which PET-MAD relaxed first."], "structure_relaxed_by_PET_MAD": {"cell_angstrom": [[6.543, 0.0, 0.0], [2.963, 13.581, 0.0], [0.0, 0.0, 28.606]], "elements": ["Pd", "Pd", "Si", "Si", "Pd", "Pd", "Si", "Si", "Si", "Si", "Pd", "Pd", "Si", "Si", "Pd", "Pd", "Pd", "Pd", "Si", "Si", "Pd", "Pd", "Si", "Si", "Si", "Si", "Pd", "Pd", "Si", "Si", "Pd", "Pd", "Pd", "Pd", "Si", "Si", "Pd", "Pd", "Si", "Si", "Si", "Si", "Pd", "Pd", "Si", "Si", "Pd", "Pd", "Pd", "Pd", "Si", "Si", "Pd", "Pd", "Si", "Si", "Si", "Si", "Pd", "Pd", "Si", "Si", "Pd", "Pd", "Ag", "Ag", "Ag", "Ag", "Ag", "Ag", "Ag", "Ag", "Ag", "Ag", "Ag", "Ag", "Ag", "Ag", "Ag", "Ag", "Ag", "Ag", "Ag", "Ag", "Ag", "Ag", "Ag", "Ag", "Ag", "Ag", "Ag", "Ag", "Ag", "Ag", "Ag", "Ag", "Ag", "Ag", "Ag", "Ag", "Ag", "Ag", "Ag", "Ag", "Ag", "Ag", "Ag", "Ag"], "positions_angstrom": [[3.121, 3.592, 5.5], [7.874, 10.382, 5.5], [0.828, 2.995, 5.893], [5.581, 9.786, 5.893], [5.649, 4.768, 6.27], [3.858, 11.558, 6.27], [3.24, 5.844, 6.107], [7.993, 12.635, 6.107], [7.402, 6.466, 6.26], [5.612, 13.257, 6.26], [6.687, 0.726, 6.483], [4.896, 7.517, 6.483], [4.893, 2.385, 6.56], [3.103, 9.176, 6.56], [2.528, 1.803, 7.497], [7.281, 8.594, 7.497], [1.546, 4.532, 7.792], [6.298, 11.323, 7.792], [5.714, 4.095, 8.524], [3.923, 10.886, 8.524], [3.947, 5.825, 8.733], [8.7, 12.615, 8.733], [1.548, 6.716, 8.867], [6.301, 13.506, 8.867], [0.765, 0.869, 8.886], [5.518, 7.66, 8.886], [4.902, 1.796, 9.082], [3.112, 8.587, 9.082], [3.149, 3.502, 9.277], [7.902, 10.292, 9.277], [0.742, 3.022, 10.056], [5.495, 9.813, 10.056], [6.347, 5.746, 10.375], [4.562, 12.556, 10.345], [3.935, 5.261, 11.124], [8.682, 12.088, 11.136], [3.976, 0.235, 11.36], [2.196, 7.016, 11.326], [1.575, 1.132, 11.538], [6.353, 7.932, 11.472], [5.564, 2.077, 11.562], [3.757, 8.888, 11.539], [3.128, 2.969, 11.726], [7.882, 9.766, 11.695], [1.385, 4.703, 11.944], [6.106, 11.479, 11.906], [5.519, 4.232, 12.711], [3.709, 11.046, 12.639], [6.409, 0.192, 12.942], [4.633, 6.985, 12.828], [2.189, 6.482, 13.78], [6.862, 13.197, 13.771], [2.242, 1.358, 14.025], [6.968, 8.134, 13.947], [6.352, 2.324, 14.194], [4.467, 9.018, 14.228], [3.855, 3.181, 14.28], [8.72, 9.669, 14.312], [1.433, 4.128, 14.315], [6.034, 10.844, 14.207], [6.268, 5.899, 14.521], [4.339, 12.601, 14.696], [3.973, 5.473, 14.984], [8.55, 11.923, 14.843], [9.167, 12.874, 17.176], [6.5, 11.522, 16.863], [10.324, 10.311, 16.629], [10.122, 16.192, 16.693], [7.668, 14.815, 15.846], [11.729, 13.948, 16.813], [11.66, 19.974, 16.793], [9.053, 18.748, 16.896], [12.88, 17.222, 16.866], [10.596, 22.578, 16.664], [14.45, 21.322, 16.583], [11.047, 12.031, 18.993], [8.33, 10.781, 18.935], [5.65, 9.539, 18.842], [12.322, 15.689, 19.006], [9.752, 14.596, 19.075], [7.103, 13.319, 18.956], [13.68, 19.425, 18.876], [11.028, 18.137, 18.913], [8.361, 16.932, 18.926], [12.526, 21.917, 18.821], [9.855, 20.681, 18.901], [9.005, 12.649, 21.069], [6.356, 11.415, 21.069], [10.25, 10.18, 21.069], [10.408, 16.354, 21.069], [7.759, 15.119, 21.069], [11.653, 13.884, 21.069], [11.81, 20.058, 21.069], [9.162, 18.823, 21.069], [13.056, 17.588, 21.069], [10.564, 22.527, 21.069], [14.459, 21.292, 21.069], [10.952, 12.032, 23.106], [8.303, 10.797, 23.106], [5.654, 9.563, 23.106], [12.355, 15.736, 23.106], [9.706, 14.501, 23.106], [7.057, 13.267, 23.106], [13.758, 19.44, 23.106], [11.109, 18.205, 23.106], [8.46, 16.971, 23.106], [12.512, 21.91, 23.106], [9.863, 20.675, 23.106]]}, "structure_relaxed_by_DFT": {"cell_angstrom": [[6.543, 0.0, 0.0], [2.963, 13.581, 0.0], [0.0, 0.0, 28.606]], "elements": ["Pd", "Pd", "Si", "Si", "Pd", "Pd", "Si", "Si", "Si", "Si", "Pd", "Pd", "Si", "Si", "Pd", "Pd", "Pd", "Pd", "Si", "Si", "Pd", "Pd", "Si", "Si", "Si", "Si", "Pd", "Pd", "Si", "Si", "Pd", "Pd", "Pd", "Pd", "Si", "Si", "Pd", "Pd", "Si", "Si", "Si", "Si", "Pd", "Pd", "Si", "Si", "Pd", "Pd", "Pd", "Pd", "Si", "Si", "Pd", "Pd", "Si", "Si", "Si", "Si", "Pd", "Pd", "Si", "Si", "Pd", "Pd", "Ag", "Ag", "Ag", "Ag", "Ag", "Ag", "Ag", "Ag", "Ag", "Ag", "Ag", "Ag", "Ag", "Ag", "Ag", "Ag", "Ag", "Ag", "Ag", "Ag", "Ag", "Ag", "Ag", "Ag", "Ag", "Ag", "Ag", "Ag", "Ag", "Ag", "Ag", "Ag", "Ag", "Ag", "Ag", "Ag", "Ag", "Ag", "Ag", "Ag", "Ag", "Ag", "Ag", "Ag"], "positions_angstrom": [[3.121, 3.592, 5.5], [7.874, 10.382, 5.5], [0.828, 2.995, 5.893], [5.581, 9.786, 5.893], [5.649, 4.768, 6.27], [3.858, 11.558, 6.27], [3.24, 5.844, 6.107], [7.993, 12.635, 6.107], [7.402, 6.466, 6.26], [5.612, 13.257, 6.26], [6.687, 0.726, 6.483], [4.896, 7.517, 6.483], [4.893, 2.385, 6.56], [3.103, 9.176, 6.56], [2.528, 1.803, 7.497], [7.281, 8.594, 7.497], [1.546, 4.532, 7.792], [6.298, 11.323, 7.792], [5.714, 4.095, 8.524], [3.923, 10.886, 8.524], [3.947, 5.825, 8.733], [8.7, 12.615, 8.733], [1.548, 6.716, 8.867], [6.301, 13.506, 8.867], [0.765, 0.869, 8.886], [5.518, 7.66, 8.886], [4.902, 1.796, 9.082], [3.112, 8.587, 9.082], [3.149, 3.502, 9.277], [7.902, 10.292, 9.277], [0.742, 3.022, 10.056], [5.495, 9.813, 10.056], [6.359, 5.738, 10.334], [4.558, 12.558, 10.329], [3.95, 5.292, 11.137], [8.688, 12.102, 11.144], [3.962, 0.227, 11.356], [2.179, 7.008, 11.323], [1.577, 1.132, 11.538], [6.332, 7.922, 11.472], [5.536, 2.1, 11.544], [3.734, 8.899, 11.511], [3.12, 2.982, 11.722], [7.869, 9.775, 11.696], [1.364, 4.699, 11.92], [6.089, 11.481, 11.876], [5.513, 4.258, 12.716], [3.7, 11.049, 12.652], [6.378, 0.232, 12.921], [4.581, 7.037, 12.858], [2.188, 6.511, 13.806], [6.852, 13.222, 13.798], [2.205, 1.366, 14.029], [6.924, 8.136, 13.942], [6.322, 2.341, 14.208], [4.433, 9.076, 14.218], [3.83, 3.166, 14.285], [8.644, 9.704, 14.287], [1.446, 4.13, 14.268], [6.074, 10.839, 14.151], [6.264, 5.896, 14.477], [4.365, 12.615, 14.606], [3.98, 5.459, 14.961], [8.568, 11.964, 14.811], [9.113, 12.847, 17.157], [6.503, 11.498, 16.804], [10.32, 10.318, 16.619], [10.177, 16.217, 16.672], [7.633, 14.85, 15.916], [11.691, 13.906, 16.78], [11.678, 19.993, 16.758], [9.066, 18.766, 16.858], [12.846, 17.288, 16.848], [10.579, 22.562, 16.647], [14.44, 21.331, 16.542], [11.035, 12.029, 18.911], [8.31, 10.767, 18.882], [5.636, 9.542, 18.78], [12.316, 15.694, 18.919], [9.744, 14.603, 18.985], [7.064, 13.311, 18.898], [13.693, 19.441, 18.808], [11.028, 18.159, 18.862], [8.36, 16.938, 18.843], [12.522, 21.921, 18.754], [9.858, 20.699, 18.836], [9.001, 12.653, 20.949], [6.352, 11.419, 20.949], [10.247, 10.184, 20.949], [10.404, 16.357, 20.949], [7.755, 15.123, 20.949], [11.65, 13.888, 20.949], [11.807, 20.061, 20.949], [9.158, 18.827, 20.949], [13.052, 17.592, 20.949], [10.561, 22.531, 20.949], [14.455, 21.296, 20.949], [10.948, 12.036, 22.987], [8.3, 10.801, 22.987], [5.651, 9.567, 22.987], [12.351, 15.74, 22.987], [9.702, 14.505, 22.987], [7.054, 13.271, 22.987], [13.754, 19.444, 22.987], [11.105, 18.209, 22.987], [8.456, 16.975, 22.987], [12.508, 21.913, 22.987], [9.859, 20.679, 22.987]]}, "run_times": ["search of a film's placings with PET-MAD (108 atoms): 91 s on 16 vCPUs (AMD EPYC).", "r²SCAN+rVV10 relaxation of a slab, 5 runs (44 to 108 atoms): 90 to 313 s each on 16 vCPUs (AMD EPYC, Intel Xeon)."]}